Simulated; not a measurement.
{"formula": "Cs3Pb2Cl7", "space_group": "I4/mmm", "property": "Bader charges", "method": {"name": "r²SCAN+rVV10, with Bader's analysis of the density", "program": "our DFT code", "known_error": "In our tests on over 100 crystals, our DFT code's and VASP's mean charges of an element differed by 0.01 e in the median, and by about 0.3 e at most, in perchlorates, where our DFT code's match a calculation with all the electrons."}, "notes": ["A Bader charge is not an oxidation state: in a salt it's usually smaller, and in an alloy it also counts how the atoms share the space.", "Our own script averages the atoms' charges, and gives any maximum of the density on a bond between two like atoms of a non-metal or metalloid to those atoms.", "The values leave out spin–orbit coupling.", "The remaining notes are on the crystal's structure and ground state.", "Without spin–orbit coupling, the gap in r²SCAN+rVV10 of a halide of Tl or Pb is typically about 10% too narrow.", "With spin–orbit coupling a gap in r²SCAN+rVV10 is usually too narrow, so it needn't be nearer the real one than the gap without."], "structure": {"cell": {"a": 5.61, "c": 28.218}, "sites": [["Cs", "2a", 0, 0, 0], ["Cs", "4e", 0, 0, 0.18], ["Pb", "4e", 0, 0, 0.399], ["Cl", "2b", 0, 0, 0.5], ["Cl", "4e", 0, 0, 0.2992], ["Cl", "8g", 0, 0.5, 0.0954]], "relaxed_in": "r²SCAN+rVV10", "starting_structure": "a calculated one from the Alexandria database"}, "values": {"mean_charges_e": {"Cs": 0.89, "Pb": 1.31, "Cl": -0.75}, "mean_basin_volumes_Å3": {"Cs": 41.6, "Pb": 22.6, "Cl": 36.4}}, "ground_state": {"method": "r²SCAN+rVV10", "program": "our DFT code", "energy_above_hull_meV_per_atom": 25, "magnetic_order": "none"}, "notes_on_the_results": {"notes": ["The basins leave out 4% of the cell, where the density is under 0.001 electrons per bohr³."]}, "run_times": {"this_property": ["Our DFT code, r²SCAN+rVV10 single point with Bader charges (12 atoms, 100 k-points): 17 s on 4 vCPUs (AMD EPYC)."]}}